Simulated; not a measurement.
{"property": "adsorption energy", "adsorbate": "NH3", "adsorbate_name": "ammonia", "adsorbate_formula": "H3N", "surface": "bare Al(111)", "series": ["Adsorption of the hydrides of C, N, O and F on bare Al(111), changing the element", "Adsorption of the hydrides of group 15 on bare Al(111), changing the element", "Adsorption of NHx on bare Al(111), changing the number of H", "Adsorption of NH3 on the close-packed faces of bare metals, changing the metal"], "definition": "The energy of the slab with one adsorbate, less those of the relaxed clean slab and the free adsorbate, so that a negative one means binding. It has no zero-point, thermal or spin–orbit term.", "method": "Plane-wave PAW DFT, with a dipole correction and Gaussian smearing of 0.2 eV, extrapolated to none. r²SCAN+rVV10 relaxed the slabs at a cutoff of 570 eV with a shifted 2×2 mesh, and their energies are single points with a Γ-centred 3×3 mesh. rev-vdW-DF2, vdW-DF2 and RPBE each relaxed the lowest structure and its references again, with no search of its own (so a looser form may be lower in it) and with the slab scaled to its own lattice, at 510 eV (570 for vdW-DF2). The free adsorbate is in a box, at Γ with 0.01 eV of smearing. The DFT code's cutoffs are the middle of a smooth edge, and its single points have its search for lower electronic states. The slab's runs have no spin.", "slab": "The slab was cut from the bulk crystal, with 4 atomic layers. The lowest 2 are held at the bulk's places. Its cell has 64 Al, and one adsorbate on one side, which is 0.91 per nm².", "search": "The learned potential PET-MAD with D3 and another learned potential proposed poses from 208 starts and 48 further moves. DFT took a few steps in 6 trials, and went on to relax 2. The search was for the whole molecule, and didn't look for its reactions, whose products may lie much lower. Starts were put in contact, so a barrier may lie between the gas and a structure here.", "known_errors": "Against 16 measured energies of NH₃ and small organic molecules on Cu, Ag, Au and Pt, r²SCAN+rVV10 failed our check. It missed them by 0.22 eV on average (31% of their mean), always binding too strongly, and changes between like cases by 0.22 eV (42%). The other methods' errors in the energies were 11% in rev-vdW-DF2, 34% in vdW-DF2 and 55% in RPBE (4 cases). Against the RPA on its own structures, on Cu, Ru, Mo and TiN, r²SCAN+rVV10 bound molecules more strongly by 0.42 eV on average (44%, in 38 cases), and atoms and radicals by 0.45 eV (12%, in 17). rev-vdW-DF2 did so by 21% and 13%. In 70 random cases, two searches that were at least as thorough as this one differed by over 0.05 eV in five (by up to 1.2 eV, or about 50%), and in a sixth only one of them found a minimum with the molecule whole. So a lower structure is missed in a few per cent or more. In 25 cases, 1.3 to 2 times the area moved the energy by 0.02 eV on average (1%), and 0.19 at most. On ten metallic faces two more held layers moved CO's and O's energies by 0.06 eV on average (2%), and by 0.13 at most.", "adsorption_energy_eV": {"r²SCAN+rVV10": -0.78, "rev-vdW-DF2": -0.72, "vdW-DF2": -0.5, "RPBE": -0.4}, "agreement": "The 4 functionals agree on the sign. They span 0.38 eV, or 49% of r²SCAN+rVV10's value.", "log10_of_the_desorption_rate_per_s": {"about": "Only an estimate, which takes the binding energy for the barrier. Its prefactor of 1e15 per second is assumed, and could be off by two or three powers of ten. Each 0.1 eV of error in the energy is about another, and r²SCAN+rVV10 mostly binds too strongly, so the true rate is probably higher, and may lie outside the range. A reaction may come first.", "150 °C": {"r²SCAN+rVV10": 6, "range_over_the_functionals": [6, 10]}, "300 °C": {"r²SCAN+rVV10": 8, "range_over_the_functionals": [8, 11]}}, "in_r²SCAN+rVV10": {"geometry": {"about": "A bond here is a distance within 0.4 Å of the sum of two covalent radii, or 0.3 Å with H.", "binding": "Its N is bonded to 1 Al of the surface.", "bonds_to_the_surface": {"adsorbate N (which had bonds to 3 H) to surface Al": {"ang": [2.09], "bond_index_ICOBI": [0.41]}}, "height_of_its_lowest_N_over_the_outermost_Al_ang": 2.33, "its_most_changed_bonds_free_and_adsorbed_ang": {"N–H": [[1.013, 1.018], [1.013, 1.018], [1.013, 1.018]]}, "angles_free_and_adsorbed_deg": {"at its bonded N": [[106.4, 106.5, 106.5], [108.1, 108.2, 108.2]]}, "largest_move_in_the_slab_but_for_H_ang": {"Al": 0.24}, "shortest_distance_to_its_periodic_images_ang": 9.63}, "parts_of_the_energy_eV": {"straining_the_slab": 0.08, "straining_the_adsorbate": 0.01, "joining_the_two_in_those_shapes": -0.87}, "rVV10's_term_within_the_whole_eV": -0.12, "bader_charges_e": {"warning": "Some basins in these runs were ill defined or lay off the nuclei, so these charges are less sure than usual.", "net_on_the_adsorbate's_atoms": -0.06, "at_its_closest_bonds_before_and_after": {"adsorbate N (which had bonds to 3 H)": [-1.05, -1.28], "surface Al": [0.01, 0.61]}}, "dipole_of_the_free_adsorbate_debye": 1.5, "work_function_clean_and_covered_eV": [4.17, 3.34], "vibrations": {"about": "Harmonic and unscaled. The slab is fixed but for atoms bonded to the adsorbate (unless 6.5 or more times as heavy as their partner), so some modes are partly the slab's. The zero-point change is with all of it fixed. The adsorbed list has only modes with over 12% of their kinetic energy on the adsorbate. Modes against the surface are rough, and those under 100 cm⁻¹ aren't listed.", "free_per_cm": [3594, 3594, 3467, 1668, 1667, 1039], "adsorbed_per_cm": [3515, 3513, 3385, 1619, 1618, 1222, 598, 596, 371, 126, 116, 116], "change_of_zero_point_energy_on_adsorption_eV": 0.1}, "other_relaxed_structures": [{"binding": "No atom of it is within bonding distance of the surface, and it has no ordinary hydrogen bond.", "energy_from_the_same_zero_eV": -0.18}], "structure": {"about": "In Å, from the slab's nearest atom, with z along the outward normal.", "cell_ang": [[11.281, 0.0, 0.0], [-5.641, 9.77, 0.0], [0.0, 0.0, 24.0]], "adsorbate": ["N 0.00 0.00 2.09", "H -0.84 0.45 2.45", "H 0.03 -0.95 2.45", "H 0.81 0.50 2.45"], "nearest_atoms_of_the_slab": ["Al 0.00 0.00 0.00", "Al 1.42 -2.45 -0.26", "Al -2.83 0.00 -0.26", "Al 1.41 2.46 -0.28", "Al 2.83 0.00 -0.26", "Al -1.41 2.46 -0.26", "Al -1.42 -2.45 -0.28", "Al 0.00 -4.89 -0.23", "Al 4.23 2.44 -0.23", "Al -4.24 2.45 -0.24"]}}, "as_the_other_functionals_relaxed_it": {"rev-vdW-DF2": {"lattice_longer_by_percent": 1.3, "bond_from_its_N_to_Al_ang": 2.11}, "vdW-DF2": {"lattice_longer_by_percent": 2.6, "bond_from_its_N_to_Al_ang": 2.18}, "RPBE": {"lattice_longer_by_percent": 1.9, "bond_from_its_N_to_Al_ang": 2.16}}, "orbital_levels_from_the_vacuum_eV": {"about": "An empty level within 1.2 eV of the vacuum is left out.", "r²SCAN+rVV10": {"free_adsorbate": {"highest_filled": -6.49}}}, "runs_below": "They are those on the slab with its adsorbate, and any that ran out of memory. The references' had like inputs, and are left out with their warnings. The first steps were stopped after six on purpose, which the DFT code can call a failure.", "run_times": ["relaxations with a learned potential, and not DFT (68 atoms): 8 s on one shared H100.", "search for poses with the learned potential PET-MAD-S 1.6.0 and D3 (68 atoms): 786 s on 16 vCPUs (AMD EPYC).", "r²SCAN+rVV10 first steps from several poses in the DFT code, 2 runs (68 atoms): 86 to 164 s each on 8 vCPUs (AMD EPYC).", "r²SCAN+rVV10 forces at displaced structures, for vibrations, in the DFT code (68 atoms): 428 s on 8 vCPUs (AMD EPYC).", "r²SCAN+rVV10 single point, 2 runs (68 atoms): 53 to 275 s each on 8 vCPUs (AMD EPYC).", "rev-vdW-DF2 relaxation (68 atoms): 65 s on 8 vCPUs (AMD EPYC).", "rev-vdW-DF2 single point (68 atoms): 21 s on 8 vCPUs (AMD EPYC).", "vdW-DF2 relaxation (68 atoms): 96 s on 8 vCPUs (AMD EPYC).", "vdW-DF2 single point (68 atoms): 34 s on 8 vCPUs (AMD EPYC).", "RPBE relaxation (68 atoms): 42 s on 8 vCPUs (AMD EPYC).", "RPBE single point (68 atoms): 19 s on 8 vCPUs (AMD EPYC)."]}